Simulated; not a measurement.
{"formula": "Hg2TeS", "space_group": "R3m", "property": "orbital make-up of the electronic states", "method": {"name": "r²SCAN+rVV10, with Löwdin's projections of the states", "program": "our DFT code", "known_error": "In our tests on 61 crystals, our DFT code and VASP agreed within 0.05 eV on a centre and 1 point on a share nine times in ten, but another choice of orbitals often changes a share by 10 to 60% of itself, and typically moves a centre by 0.1 eV, or by 0.3 for an early metal's d and 0.7 for a metal's p."}, "notes": ["Our DFT code projects the states on free atoms' orbitals, made orthogonal by Löwdin's method, and our own script averages over energy, so counts and shares are approximate.", "A shell's centre is the mean energy of the middle 80% of its filled states, over all its element's atoms, and its marks are the means around their 10% and 90% points. Its count includes its share of the bonds, so a formally empty shell has one too.", "Energies are from the Fermi level, and states are counted down to −17 eV. A shell may have gaps between its marks, so its centre is a mean and needn't be a level. Weight in a distant band can pull a mark far out, and the centre too.", "Densities of states are of both spins, and are converged to about 5%, except beside narrow peaks and in dips. Those at the Fermi level are averaged over about 0.1 eV, so beside a steep edge they take in its tail.", "The rest of the states lies in shells that aren't named, such as most elements' outer s, or in no orbital, as between the atoms. Most metals' empty p shells aren't projected on, so their neighbours' counts and shares take in part of that weight.", "These states are calculated without spin–orbit coupling, which would split Hg 5d and Te 5p."], "caution": "The crystal's structure or ground state is in some doubt; see the notes after the results.", "structure": {"cell": {"a": 4.389, "c": 21.607}, "sites": [["Hg", "3a", 0, 0, 0], ["Hg", "3a", 0, 0, 0.4837], ["Te", "3a", 0, 0, 0.614], ["S", "3a", 0, 0, 0.1171]], "relaxed_in": "r²SCAN+rVV10", "starting_structure": "a calculated one from the Materials Project"}, "values": {"filled_shells": {"Hg 5d": {"electrons_per_atom": 10.0, "centre_eV": -7.15, "lower_mark_eV": -7.6, "upper_mark_eV": -5.9}, "Te 5s": {"electrons_per_atom": 1.9, "centre_eV": -11.4, "lower_mark_eV": -12.0, "upper_mark_eV": -6.5}, "Te 5p": {"electrons_per_atom": 4.9, "centre_eV": -2.56, "lower_mark_eV": -6.5, "upper_mark_eV": -0.8}, "S 3p": {"electrons_per_atom": 5.0, "centre_eV": -3.34, "lower_mark_eV": -7.0, "upper_mark_eV": -1.5}}, "states_at_the_fermi_level_per_eV_per_atom": 0.044, "mean_states_per_eV_per_atom_in_ranges_from_the_fermi_level": {"−1.5 to 0 eV": 0.39, "−0.3 to 0 eV": 0.11, "0 to 0.3 eV": 0.031, "0 to 1.5 eV": 0.13}, "shares_at_the_fermi_level_percent": {"Te 5p": 72, "S 3p": 10, "Hg 5d": 8, "the rest": 9}, "states_at_the_fermi_level_per_eV_per_atom_of_its_element": {"Hg 5d": 0.007, "Te 5s": 0.0, "Te 5p": 0.13, "S 3p": 0.018}}, "ground_state": {"method": "r²SCAN+rVV10", "program": "our DFT code", "energy_above_hull_meV_per_atom": 65, "magnetic_order": "none"}, "notes_on_the_results": {"notes": ["Within 1.5 eV of the Fermi level the density of states, per eV and atom and averaged over about 0.1 eV, is highest (0.79) at the lower end of that range. Within 1.5 eV of the Fermi level it is lowest (0.029) at +0.10 eV.", "The remaining notes are on the crystal's structure and ground state.", "Another structure of this formula, one from Alexandria in space group I-42d, lies 30 meV per atom below the crystal.", "The ground state's bands, in r²SCAN+rVV10, touch or overlap only slightly, and that functional can close a real gap."]}, "run_times": {"this_property": ["Our DFT code, r²SCAN+rVV10 single point with density of states (4 atoms, 10×10×10 k-mesh, 18×18×18 k-mesh for the density of states): 20 s on 16 vCPUs (AMD EPYC)."]}}